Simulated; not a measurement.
{"formula": "MgZnSn2", "space_group": "P4/mmm", "property": "orbital make-up of the electronic states", "method": {"name": "r²SCAN, with Löwdin's projections of the states", "program": "our DFT code", "known_error": "In our tests on 61 crystals, our DFT code and VASP agreed within 0.05 eV on a centre and 1 point on a share nine times in ten, but another choice of orbitals often changes a share by 10 to 60% of itself, and typically moves a centre by 0.1 eV, or by 0.3 for an early metal's d and 0.7 for a metal's p."}, "notes": ["Our DFT code projects the states on free atoms' orbitals, made orthogonal by Löwdin's method, and our own script averages over energy, so counts and shares are approximate.", "A shell's centre is the mean energy of the middle 80% of its filled states, over all its element's atoms, and its marks are the means around their 10% and 90% points. Its count includes its share of the bonds, so a formally empty shell has one too.", "In our tests against measurement (in arXiv:1505.05245 and arXiv:2007.11150), r²SCAN put the d states of Zn and Cd 1.6 to 3.2 eV too high.", "Energies are from the Fermi level, and states are counted down to −17 eV. A shell may have gaps between its marks, so its centre is a mean and needn't be a level. Weight in a distant band can pull a mark far out, and the centre too.", "Densities of states are of both spins, and are converged to about 5%, except beside narrow peaks and in dips. Those at the Fermi level are averaged over about 0.1 eV, so beside a steep edge they take in its tail.", "The rest of the states lies in shells that aren't named, such as most elements' outer s, or in no orbital, as between the atoms. Most metals' empty p shells aren't projected on, so their neighbours' counts and shares take in part of that weight.", "These states are calculated without spin–orbit coupling, which would split Sn 5p.", "The remaining notes are on the crystal's structure and ground state.", "r²SCAN puts grey tin, the reference for Sn, about 0.1 eV per atom too far below white tin, the metal (against the real difference in Mehl et al., arXiv:2010.07168). So a metal's formation energy can be about 0.1 eV too high for each Sn atom, as our fit to measured intermetallics also finds, with a wide scatter. That changes its energy above the hull only where elemental Sn is a competing phase."], "values": {"filled_shells": {"Zn 3d": {"electrons_per_atom": 10.0, "centre_eV": -7.59, "lower_mark_eV": -7.8, "upper_mark_eV": -7.3}, "Sn 5s": {"electrons_per_atom": 1.7, "centre_eV": -7.09, "lower_mark_eV": -10.0, "upper_mark_eV": -2.1}, "Sn 5p": {"electrons_per_atom": 3.1, "centre_eV": -3.33, "lower_mark_eV": -7.6, "upper_mark_eV": -0.7}}, "states_at_the_fermi_level_per_eV_per_atom": 0.38, "mean_states_per_eV_per_atom_in_ranges_from_the_fermi_level": {"−1.5 to 0 eV": 0.38, "−0.3 to 0 eV": 0.39, "0 to 0.3 eV": 0.38, "0 to 1.5 eV": 0.42}, "shares_at_the_fermi_level_percent": {"Sn 5p": 57, "Sn 5s": 10, "Zn 3d": 1, "the rest": 32}, "states_at_the_fermi_level_per_eV_per_atom_of_its_element": {"Zn 3d": 0.008, "Sn 5s": 0.079, "Sn 5p": 0.43}}, "structure": {"cell": {"a": 4.597, "c": 4.198}, "sites": [["Mg", "1a", 0, 0, 0], ["Zn", "1c", 0.5, 0.5, 0], ["Sn", "2e", 0, 0.5, 0.5]], "relaxed_in": "r²SCAN", "starting_structure": "a calculated one from the Alexandria database"}, "ground_state": {"method": "r²SCAN", "program": "our DFT code", "energy_above_hull_meV_per_atom": 199, "magnetic_order": "none"}, "notes_on_the_results": {"notes": ["Within 1.5 eV of the Fermi level the density of states, per eV and atom and averaged over about 0.1 eV, is highest (0.46) at the upper end of that range. Within 1.5 eV of the Fermi level it is lowest (0.36) at −1.25 eV."]}, "run_times": {"this_property": ["Our DFT code, r²SCAN single point with density of states (4 atoms, 576 k-points, 3,136-point k-mesh for the density of states): 31 s on 4 vCPUs (Intel Xeon)."]}}